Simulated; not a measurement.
{"formula": "Cs9GaO4", "space_group": "I4/mcm", "property": "surface energy and work function", "of": {"face": "(1 1 0)", "terminations": ["Cs, with 4 Cs at 1.11 Å beneath it as cut", "2 Cs, with Cs at 1.91 Å beneath it as cut"]}, "method": {"name": "r²SCAN+rVV10 on a slab", "program": "dft", "known_error": "In our r²SCAN tests on four faces of Fe and Ni, work functions were 0.25 to 1.0 eV too low, and Fe's mean surface energy matched measurement; other magnets' are untested."}, "notes": ["The slab was started in the crystal's magnetic order, and no other was tried at the face.", "The surface stress is rough: in our test on one face of a metal, it went from 0.8 to 1.9 N/m with the mesh and the thickness.", "The cut breaks 5.9 Cs–Cs (5.28 Å) bonds per nm², for the two new faces together.", "The slab's two sides differ, so its energy and stress are their means, and any pair of numbers is in the order of the terminations.", "The slab is bare and stoichiometric. A learned potential (PET-OMat) chose its cut and starting positions, from which r²SCAN+rVV10 relaxed it, with its middle held. A reconstruction may have been missed, and no other thickness was tried."], "caution": "Some of these results are doubtful; see the notes after them.", "values": {"mean_surface_energy_J_per_m2": 0.1, "work_function_eV": [2.12, 1.97], "mean_tensile_surface_stress_averaged_over_directions_N_per_m": 0.1, "outer_atoms_move_out_from_slab_middle_A": [{"Cs": -0.08}, {"Cs": 0.21}]}, "structure": {"cell": {"a": 15.522, "c": 12.387}, "sites": [["Cs", "4c", 0, 0, 0], ["Cs", "8h", 0.0805, 0.5805, 0], ["Cs", "8h", 0.3371, 0.8371, 0], ["Cs", "16j", 0.2756, 0, 0.25], ["Ga", "4b", 0, 0.5, 0.25], ["O", "16l", 0.0689, 0.5689, 0.3406]], "relaxed_in": "r²SCAN+rVV10", "starting_structure": "a calculated one from the Open Quantum Materials Database", "slab": {"atoms": 28, "thickness_A": 11.0, "surface_cell": {"a": 12.39, "b": 12.6, "gamma": 119.4}}}, "ground_state": {"method": "r²SCAN+rVV10", "program": "dft", "energy_above_hull_meV_per_atom": 0, "magnetic_order": "ferromagnetic", "kind_of_order_is_decided_in_this_method": false}, "notes_on_the_results": {"notes": ["The atoms of so soft a crystal can stay where the learned potential left them, with forces under the limit, so the outer atoms' moves are unsure.", "Another cut of this face gives 0.11 J/m².", "The remaining notes are on the crystal's structure and ground state.", "The magnetic order is undecided, since a rougher run with opposed spins, which are slight within the atomic spheres, ended near or below parallel spins and wasn't followed up. DFT often gives a metal weak moments that the real one lacks, so this one's may not be real."]}, "run_times": {"this_property": ["The learned potential PET-OMat, first guess at the structure, which DFT may not use (28 atoms): 9 s on 4 vCPUs (Intel Xeon).", "The learned potential PET-OMat, screening and relaxations of candidate slabs, 4 runs: from 75 s (at most 96 atoms, 1 face) to 6.6 min (at most 96 atoms, 12 faces) on 16 vCPUs (AMD EPYC), summing to 15 min.", "r²SCAN+rVV10 relaxation in a fixed cell, 5 runs (9 k-points, spin-polarised, cell with vacuum): from 2.4 min (28 atoms, 5 steps) to 23 min (56 atoms, 7 steps) on 16 vCPUs (AMD EPYC), summing to 64 min.", "r²SCAN+rVV10 single point, 6 runs (spin-polarised): from 2.8 min (28 atoms, 25 k-points, cell with vacuum) to 16 min (28 atoms, 180 k-points) on 16 vCPUs (AMD EPYC), summing to 46 min.", "r²SCAN+rVV10 single point, 2 runs (56 atoms, 25 k-points, spin-polarised, cell with vacuum): 10 to 18 min each on 32 vCPUs (AMD EPYC).", "Together these used 48 vCPU-hours.", "These runs were for 5 cuts of its faces together."]}}